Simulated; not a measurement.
{"formula": "CuScSnSe3", "space_group": "P2_1/m", "property": "electric field gradients and quadrupole couplings", "method": {"name": "r²SCAN", "program": "dft", "known_error": "In our tests on 74 crystals, 83 quadrupole couplings of various elements lay typically 10% from the measured ones, and within 25% four times in five, though small ones can be far off."}, "notes": ["The gradients are for atoms at rest. Vzz is the tensor's principal value of largest size. A coupling is the size of eQVzz/h, for the isotope's tabulated quadrupole moment Q (Stone, IAEA, INDC(NDS)-0833, 2021). A site's number counts its element's sites in the structure's order.", "Spin–orbit coupling is left out, which can move the gradients at and beside Sn. In our tests it moved some heavy elements' by next to nothing, and Bi's in Bi₂Se₃ by over half.", "The remaining notes are on the crystal's structure and ground state.", "r²SCAN puts Cu's and Ag's filled d levels too high, so such a compound's gap is typically 0.6 to 1.1 eV too narrow, and can close."], "caution": "Some of these results are doubtful; see the notes after them.", "values": {"sites": {"Cu": {"Vzz_1e21_V_per_m2": 1.53, "asymmetry": 0.29, "Vzz_axis": "towards a neighbouring Se", "isotope": "63Cu", "quadrupole_coupling_size_MHz": 8.16, "highest_NQR_line_MHz": 4.14}, "Sc": {"Vzz_1e21_V_per_m2": -1.14, "asymmetry": 0.35, "isotope": "45Sc", "quadrupole_coupling_size_MHz": 6.05, "highest_NQR_line_MHz": 1.28}, "Sn": {"Vzz_1e21_V_per_m2": -3.14, "asymmetry": 0.88}, "Se1": {"Vzz_1e21_V_per_m2": 5.6, "asymmetry": 0.4}, "Se2": {"Vzz_1e21_V_per_m2": -9.0, "asymmetry": 0.39}, "Se3": {"Vzz_1e21_V_per_m2": -5.83, "asymmetry": 0.2}}}, "structure": {"cell": {"a": 8.185, "b": 3.919, "c": 8.803, "beta": 104.96}, "sites": [["Cu", "2e", 0.0794, 0.25, 0.0819], ["Sc", "2e", 0.6763, 0.25, 0.6658], ["Sn", "2e", 0.1963, 0.25, 0.7407], ["Se", "2e", 0.1046, 0.25, 0.3661], ["Se", "2e", 0.5601, 0.25, 0.3437], ["Se", "2e", 0.7626, 0.25, 0.9809]], "relaxed_in": "r²SCAN", "starting_structure": "a calculated one from the Open Quantum Materials Database"}, "ground_state": {"method": "r²SCAN", "program": "dft", "energy_above_hull_meV_per_atom": 51, "magnetic_order": "none"}, "notes_on_the_results": {"notes": ["By Löwdin's projections, Cu's d orbitals hold 9.80 electrons, and dxy + dx²−y² − (dxz + dyz)/2 − dz² is +0.02, with z along the axis of Vzz. These counts move charge from anions to cations, so they compare only between sites with like neighbours, and to about 0.03 electron. A positive imbalance makes Vzz more positive, but uneven p orbitals, which aren't counted, often outweigh it.", "Where the asymmetry is near 1, Vzz's sign and axis say little.", "The remaining notes are on the crystal's structure and ground state.", "The crystal's relaxation moved far from the starting structure."]}, "run_times": {"this_property": ["r²SCAN single point with electric field gradients (12 atoms, 150 k-points): 37 s on 4 vCPUs (Intel Xeon).", "r²SCAN single point (12 atoms, 150 k-points): 52 s on 4 vCPUs (Intel Xeon).", "Together these used 5.9 vCPU-minutes."]}}